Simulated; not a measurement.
{"formula": "Hf4BN2", "space_group": "Cmcm", "property": "relaxed structure and formation energy", "method": {"name": "r²SCAN", "program": "dft", "known_error": "On compounds other than oxides and halides in our tests, it missed measured formation enthalpies by 0.06 eV per atom and volumes by 1.6% on average. Its competing phases and elements may have used any of our builds. Put on one zero, their energies agreed within 0.13 meV per atom in nine of ten, but about one magnetic run in fifty ended in another state."}, "notes": ["A learned potential took the relaxation's first steps, and DFT finished it. No distortion of lower symmetry was looked for, except any that an order of spins or orbitals brings, so the crystal may be unstable against one.", "The values with spin–orbit coupling rest on a further run, with no atom moved. All the others leave it out.", "The hull is built from a list of measured and predicted phases of these elements, in the same method. Most of those were relaxed by a learned potential and then loosely by DFT, which in a few left the potential's cell as it was.", "In our tests the cohesive energies of 22 transition metals missed by 0.4 eV per atom on average, and a compound carries its elements' errors in proportion.", "The states at the Fermi level are averaged over about 0.1 eV.", "A label such as Hf1 counts that element's sites, in the structure's order.", "The formation energy is relative to hcp Hf, α-rhombohedral B and N₂ molecules.", "Our list of phases has no other structure of this formula, so none was compared."], "values": {"formation_energy_eV_per_atom": -1.333, "energy_above_hull_meV_per_atom": 57, "cohesive_energy_eV_per_atom": 7.22, "band_gap_eV": 0.0, "states_at_fermi_level_per_eV_per_atom": 0.28, "unenhanced_sommerfeld_coefficient_mJ_per_K2_per_mol_of_atoms": 0.66, "density_g_per_cm3": 13.14, "volume_Å3_per_atom": 13.59, "magnetic_order": "none", "formation_energy_with_spin_orbit_eV_per_atom": -1.333, "band_gap_with_spin_orbit_eV": 0.0, "states_at_fermi_level_with_spin_orbit_per_eV_per_atom": 0.28, "dimensions_of_bonding": 3, "is_polar": false, "nearest_neighbours_Å": {"Hf–N": 2.21, "Hf–B": 2.38}, "neighbours": {"Hf1": "4 N at 2.28 Å, 2 B at 2.98 Å and 12 Hf at 3.14 to 3.28 Å [HfN₄B₂ octahedron, uneven bonds]", "Hf2": "2 N at 2.22 Å, 2 B at 2.38 Å and 12 Hf at 3.17 to 3.34 Å", "Hf3": "3 N (1 at 2.21 and 2 at 2.26 Å), 2 B at 2.54 Å and 11 Hf at 2.94 to 3.34 Å", "B": "8 Hf (2 at 2.38, 4 at 2.54 and 2 at 2.98 Å)", "N": "6 Hf at 2.21 to 2.28 Å"}, "lowest_mixture_of_other_formulas": [{"formula": "Hf3N2", "space_group": "R-3m", "share_of_atoms": 0.536, "formation_energy_eV_per_atom": -1.608, "structure_is_from": "the Materials Project"}, {"formula": "Hf3BN", "space_group": "P2_1/m", "share_of_atoms": 0.357, "formation_energy_eV_per_atom": -1.157, "structure_is_from": "our own calculations"}, {"formula": "HfB2", "space_group": "P6/mmm", "share_of_atoms": 0.107, "formation_energy_eV_per_atom": -1.07, "structure_is_from": "the Materials Project"}], "energy_above_that_mixture_meV_per_atom": 57}, "structure": {"cell": {"a": 3.276, "b": 10.559, "c": 11.003}, "sites": [["Hf", "4a", 0, 0, 0], ["Hf", "4c", 0, 0.4441, 0.25], ["Hf", "8f", 0, 0.2719, 0.6165], ["B", "4c", 0, 0.1079, 0.25], ["N", "8f", 0, 0.3649, 0.0636]], "relaxed_in": "r²SCAN", "before_relaxation": {"source": "a calculated one from the Alexandria database", "space_group": "Cmcm", "cell": {"a": 3.28, "b": 10.598, "c": 11.051}, "sites": [["Hf", "4a", 0, 0, 0], ["Hf", "4c", 0, 0.4442, 0.25], ["Hf", "8f", 0, 0.2715, 0.6165], ["B", "4c", 0, 0.1086, 0.25], ["N", "8f", 0, 0.3646, 0.0635]]}}, "notes_on_the_results": {"notes": ["Through its 4 N, Hf1 shares edges with 4 Hf, and corners with 12 Hf (Hf–N–Hf 90 to 177°). Through its 2 N, Hf2 shares corners with 10 Hf (Hf–N–Hf 90 to 176°). Through its 3 N, Hf3 shares edges with 3 Hf, and corners with 9 Hf (Hf–N–Hf 90 to 177°). That count leaves out B.", "No lower state came from starting with parallel spins.", "Its electrons could fill whole bands, but these overlap the next by at least 0.90 eV."]}, "run_times": {"relaxation_and_ground_state": ["The learned potential PET-MAD, first guess at the structure, which DFT may not use (14 atoms): 12 s on 4 vCPUs (AMD EPYC).", "r²SCAN single point, 5 runs (14 atoms): from 17 s (192 k-points, light settings) to 73 s (450 k-points) on 4 vCPUs (Intel Xeon), summing to 3.0 min.", "r²SCAN relaxation (14 atoms, 192 k-points, 5 steps): 28 s on 4 vCPUs (AMD EPYC 9R45).", "r²SCAN single point with band energies (14 atoms, 240 k-points, bands at 223 k-points): 1.7 min on 4 vCPUs (Intel Xeon Platinum 8488C).", "r²SCAN single point with density of states (14 atoms, 96 k-points, 768-point k-mesh for the density of states): 26 s on 4 vCPUs (Intel Xeon 6975P-C).", "r²SCAN+SOC single point with density of states (14 atoms, 96 k-points, 768-point k-mesh for the density of states): 73 s on 4 vCPUs (AMD EPYC 9R45).", "Together these used 28 vCPU-minutes."]}}